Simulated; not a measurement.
{"formula": "BaIn2O4", "space_group": "P2_1/c", "property": "the gap and the moments in a hybrid functional", "method": {"name": "a hybrid functional, starting from the crystal as relaxed in r²SCAN", "program": "dft", "settings": {"hybrid": "PBE0"}, "run_in": "PBE0", "as_run": ["The DFT code calculated the crystal as relaxed in r²SCAN, with no atom moved, in PBE0, which has 25% exact exchange at every range, with the rest of exchange and correlation from PBE."], "in_general": "Bands and any moments are made self-consistent in the hybrid from the ground state's magnetic order, with atoms held and without spin–orbit coupling. The less a crystal screens, the more exact exchange it needs. In our tests against 125 nonmagnetic solids' measured gaps, HSE06 was mostly nearer where PBE0 gave under 5 eV, which averaged 0.5 too wide. PBE0 was nearer above. Beyond 6.5 eV both fell short. The DFT code gives the levels and the moments, and our own scripts find the band edges among them."}, "notes": ["The DFT code calculated the crystal as relaxed in r²SCAN, with no atom moved, in PBE0, which has 25% exact exchange at every range, with the rest of exchange and correlation from PBE."], "values": {"band_gap_by_PBE0_in_eV": 3.4}, "structure": {"cell": {"a": 10.424, "b": 5.847, "c": 14.478, "beta": 110.06}, "sites": [["Ba", "4e", 0.0799, 0.2438, 0.4384], ["Ba", "4e", 0.2461, 0.7436, 0.3092], ["In", "4e", 0.0821, 0.2433, 0.1864], ["In", "4e", 0.2729, 0.7496, 0.5701], ["In", "4e", 0.3784, 0.2457, 0.6929], ["In", "4e", 0.4445, 0.2462, 0.4462], ["O", "4e", 0.0089, 0.0175, 0.2677], ["O", "4e", 0.0914, 0.6948, 0.4463], ["O", "4e", 0.1881, 0.0419, 0.6149], ["O", "4e", 0.2155, 0.5069, 0.6543], ["O", "4e", 0.2833, 0.2025, 0.8168], ["O", "4e", 0.367, 0.5755, 0.9803], ["O", "4e", 0.419, 0.0523, 0.065], ["O", "4e", 0.4614, 0.5958, 0.1917]], "relaxed_in": "r²SCAN", "starting_structure": "a calculated one from the Materials Project"}, "notes_on_the_results": {"notes": ["Band gap (PBE0): 3.40 eV, direct, at Γ. r²SCAN's own gap is 1.86 eV, and direct."]}, "run_times": {"this_calculation": ["PBE0 single point with band energies (56 atoms, 12 k-points, bands at 7 k-points): 96 s on 32 vCPUs (AMD EPYC)."]}}